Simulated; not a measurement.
{"formula": "Li2C2", "space_group": "Immm", "property": "band gap", "method": {"name": "HSE06, without phonons or spin–orbit coupling, but for the values that name the coupling", "program": "dft"}, "values": {"band_gap_eV": 4.73, "gap_type": "direct", "valence_top_at": "Γ", "conduction_bottom_at": "Γ", "least_direct_gap_eV": 4.73, "band_gap_with_spin_orbit_eV": 4.73}, "structure": {"cell": {"a": 3.611, "b": 4.822, "c": 5.358}, "sites": [["Li", "4i", 0, 0, 0.2387], ["C", "4g", 0, 0.3705, 0]], "relaxed_in": "r²SCAN", "starting_structure": "a measured one from the Crystallography Open Database"}, "ground_state": {"method": "r²SCAN", "program": "dft", "energy_above_hull_meV_per_atom": 11, "band_gap_eV": 3.76, "magnetic_order": "none"}, "notes_on_the_results": {"notes": ["Spin–orbit coupling doesn't change the gap in r²SCAN on this structure, and so is taken not to change HSE06's."], "on_the_method": {"known_error": "In our tests on crystals other than halides to which it gave 4 to 6 eV, HSE06 missed 14 measured band gaps by 0.4 eV on average, nearly always too narrow, and 28 edges of absorption by as much, either way."}}, "run_times": {"this_property": ["HSE06 single point with band energies (4 atoms, 5×5×5 k-mesh, bands at 6 k-points): 6 s on 16 vCPUs (AMD EPYC).", "r²SCAN+SOC single point with band energies (4 atoms, 256 k-points, with a search for the band edges over many further k-points): 7 s on 4 vCPUs (AMD EPYC).", "Together these used 2.1 vCPU-minutes.", "Of these, the runs added for a study of the band edges with spin–orbit coupling (methods run: r²SCAN+SOC) used 28 vCPU-seconds.", "A calculation may also rest on runs that weren't added for it."]}}